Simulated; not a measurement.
{"formula": "LiCuO2", "space_group": "C2/m", "property": "electric field gradients and quadrupole couplings", "method": {"name": "r²SCAN", "program": "dft", "known_error": "In our tests on 74 crystals, 83 quadrupole couplings of various elements lay typically 10% from the measured ones, and within 25% four times in five, though small ones can be far off."}, "notes": ["The gradients are for atoms at rest. Vzz is the tensor's principal value of largest size. A coupling is the size of eQVzz/h, for the isotope's tabulated quadrupole moment Q (Stone, IAEA, INDC(NDS)-0833, 2021).", "The remaining notes are on the crystal's structure and ground state.", "A real form can lie above another if it is made at high pressure or temperature. DFT can also misrank two forms, as r²SCAN puts rutile above anatase, and hcp Co above bcc.", "In our tests on oxides and fluorides of Cu or Ag that is beyond divalent, the gap in r²SCAN was typically 45 to 65% narrower than HSE06's, which may itself be too wide."], "values": {"sites": {"Li": {"Vzz_1e21_V_per_m2": -0.124, "asymmetry": 0.2, "isotope": "7Li", "quadrupole_coupling_size_MHz": 0.12, "highest_NQR_line_MHz": 0.06}, "Cu": {"Vzz_1e21_V_per_m2": -14.1, "asymmetry": 0.14, "Vzz_axis": "at 89° to its shortest bond (to O)", "isotope": "63Cu", "quadrupole_coupling_size_MHz": 75.3, "highest_NQR_line_MHz": 37.8}, "O": {"Vzz_1e21_V_per_m2": -11.4, "asymmetry": 0.08, "isotope": "17O", "quadrupole_coupling_size_MHz": 7.08, "highest_NQR_line_MHz": 2.12}}}, "structure": {"cell": {"a": 5.722, "b": 2.693, "c": 5.53, "beta": 119.25}, "sites": [["Li", "2a", 0, 0, 0], ["Cu", "2c", 0, 0, 0.5], ["O", "4i", 0.4238, 0, 0.2493]], "relaxed_in": "r²SCAN", "starting_structure": "a calculated one from the Materials Project"}, "ground_state": {"method": "r²SCAN", "program": "dft", "energy_above_hull_meV_per_atom": 26, "magnetic_order": "none"}, "notes_on_the_results": {"notes": ["By Löwdin's projections, Cu's d orbitals hold 9.14 electrons, and dxy + dx²−y² − (dxz + dyz)/2 − dz² is −0.73, with z along the axis of Vzz. These counts move charge from anions to cations, so they compare only between sites with like neighbours, and to about 0.03 electron. A positive imbalance makes Vzz more positive, but uneven p orbitals, which aren't counted, often outweigh it.", "The remaining notes are on the crystal's structure and ground state.", "The crystal lies 26 meV per atom above another structure of this formula, one from OQMD in space group P2_1/c."]}, "run_times": {"this_property": ["r²SCAN single point with electric field gradients (4 atoms, 1,152 k-points): 6 s on 4 vCPUs (AMD EPYC).", "r²SCAN single point (4 atoms, 1,152 k-points): 8 s on 4 vCPUs (AMD EPYC).", "Together these used 56 vCPU-seconds."]}}